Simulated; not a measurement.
{"formula": "Hf3SiO8", "space_group": "I-42m", "property": "large polarons", "method": {"name": "r²SCAN, by Fröhlich's model and Feynman's solution of it, from the band masses, the Born charges and the vibrations at Γ", "program": "our DFT code", "known_error": "In our tests on six simple semiconductors and halides, the electrons' coupling lay within 20% of the value that follows from measurements in five (listed by Devreese, arXiv:cond-mat/0004497) and was half of it in CuCl (whose measured phonon we took from memory), and holes, edges of d or f bands and compounds of Pb, Bi or Po weren't tested."}, "notes": ["Spin–orbit coupling is left out. Where the edge is made of the p, d or f levels of Hf, it can change a mass severalfold, and the other values change with the mass.", "Masses are in electron masses, at the polar phonons' energy from each band edge, and α is the Fröhlich coupling. The model leaves out short-range forces, which can trap a carrier whatever its α.", "Here k is in the reciprocal vectors of the cell that is given.", "The remaining notes are on the crystal's structure and ground state.", "The gap in r²SCAN is typically 20 to 30% too narrow, by our tests."], "caution": "Some of these results are doubtful; see the notes after them.", "values": {"electron_frohlich_coupling": 3.35, "electron_polaron_binding_meV": 244, "electron_polaron_mass_m_e": 3.6, "hole_frohlich_coupling": 4.21, "hole_polaron_binding_meV": 311, "hole_polaron_mass_m_e": 7.4, "mean_longitudinal_polar_phonon_meV": 69}, "structure": {"cell": {"a": 4.934, "c": 10.405}, "sites": [["Hf", "2a", 0, 0, 0], ["Hf", "4d", 0, 0.5, 0.25], ["Si", "2b", 0, 0, 0.5], ["O", "8i", 0.19, 0.19, 0.1614], ["O", "8i", 0.2026, 0.2026, 0.4162]], "relaxed_in": "r²SCAN", "starting_structure": "an ordered model of a disordered alloy, made by putting other elements into a structure from the Materials Project or the Crystallography Open Database and relaxing it with the learned potential PET-OMat"}, "ground_state": {"method": "r²SCAN", "program": "our DFT code", "energy_above_hull_meV_per_atom": 58, "magnetic_order": "none"}, "repeats": [{"of": "large polarons", "report": ["Large polarons: repeated with the electronic permittivity and Born charges from finite fields in VASP with r²SCAN, and the bands from VASP, at its own edges.", "ε∞ is 4.31 and ε₀ is 19.4, and 1/ε∞ − 1/ε₀, as a mean over directions, is 0.180. The longitudinal polar modes that screen most lie between 36 and 115 meV. One mean stands for them only roughly.", "Electrons, at the zone-boundary point k = (0.5, 0.5, 0): the conductivity mass is 1.5, and α uses ⟨√m⟩² = 1.7. With a mean phonon of 70 meV, α is 3.38 and the length √(ħ/2mω) is 5.7 Å. The polaron is bound by 247 meV, and its mass is 3.6. With the band's anisotropy, the coupling is taken to add to the mass as α = 3.78 would in a round band. By direction and band, the masses run from about 1.0 to 4.3 or more, so one mass stands for them only roughly. So heavy a carrier, with so short a length, may really be a small polaron, which this model doesn't describe. Another valley at a point near k = (0.57, 0, 0), 0.10 eV further from the gap, is left out.", "Holes, at the zone-boundary point k = (0, 0, 1): the conductivity mass is 2.6, and α uses ⟨√m⟩² = 2.6, over 2 bands. With a mean phonon of 70 meV, α is 4.23 and the length √(ħ/2mω) is 4.6 Å. The polaron is bound by 313 meV, and its mass is 7.4. The bands' mixing, which is left out, would make it heavier. So heavy a carrier, with so short a length, may really be a small polaron, which this model doesn't describe."]}], "notes_on_the_results": {"notes": ["ε∞ is 4.35 and ε₀ is 19.8, and 1/ε∞ − 1/ε₀, as a mean over directions, is 0.179. The longitudinal polar modes that screen most lie between 36 and 115 meV. One mean stands for them only roughly.", "Electrons, at the zone-boundary point k = (0.5, 0.5, 0): the conductivity mass is 1.5, and α uses ⟨√m⟩² = 1.7. Summed over the polar modes, α is 3.35, and with a mean phonon of 70 meV the length √(ħ/2mω) is 5.7 Å. The polaron is bound by 244 meV, and its mass is 3.6. With the band's anisotropy, the coupling is taken to add to the polaron's mass as α = 3.74 would in a round band. By direction and band, the masses run from about 1.0 to 4.3 or more, so one mass stands for them only roughly. So heavy a carrier, with so short a length, may really be a small polaron, which this model doesn't describe. Another valley at a point near k = (0.56, 0, 0), 0.10 eV further from the gap, is left out.", "Holes, at the zone-boundary point k = (0, 0, 1): the conductivity mass is 2.6, and α uses ⟨√m⟩² = 2.6, over 2 bands. Summed over the polar modes, α is 4.21, and with a mean phonon of 69 meV the length √(ħ/2mω) is 4.6 Å. The polaron is bound by 311 meV, and its mass is 7.4. The bands' mixing, which is left out, would make the polaron heavier. So heavy a carrier, with so short a length, may really be a small polaron, which this model doesn't describe.", "In this method a strain lowers the structure's energy, so it is mechanically unstable, and these values are for it undistorted."]}, "run_times": {"this_property": ["Our DFT code, r²SCAN DFPT Γ-point phonons, permittivity and Born charges with their ground state (12 atoms, 75 k-points, 75-point k-mesh for the density and further k-points of its own for the field's response): 17 s on 16 vCPUs (AMD EPYC).", "Our DFT code, r²SCAN single point with band energies, 5 runs (12 atoms, 75 k-points): from 7 s (bands at 1 k-point) to 13 s (bands at 42 k-points) on 4 vCPUs (AMD EPYC), summing to 49 s.", "Together these used 7.8 vCPU-minutes."]}}